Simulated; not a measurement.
{"defect": "interstitial H", "place": "0.4 Å into the amorphous ZrO₂ from interface 2, the first interface of SiO₂ with ZrO₂", "stack": "ZrO₂/SiO₂ on Si(001)", "series": ["interstitial H in a stack of ZrO₂/SiO₂ on Si(001), by its depth at interface 2, the first interface of SiO₂ with ZrO₂"], "model": "The clean cell has 289 atoms and is 10.9 × 10.9 Å in the plane. It repeats 16 Å of Si, 6 Å of amorphous SiO₂, 10 Å of amorphous ZrO₂ and 6 Å of amorphous SiO₂, with no vacuum. The cell is a periodic stack of 16 Å of Si(001), at its own r²SCAN lattice in the plane, and 10 Å of amorphous ZrO₂, of about 5.5 g/cm³, with 6 Å of amorphous SiO₂ between them on each side. The channel's two faces have 24 Si–O and 4 Si–H bonds, and 2 Si–Si between their own atoms. The film has just enough oxygen to close every shell. The learned potentials NEP89 and PET-MAD melted the film and cooled it over about 160 ps, with restraints that kept the faces' chosen bonds, the layers and a small dipole, and kept it from crystallising. It was chosen from several such quenches for a clean gap and a weak field in the channel, in r²SCAN, as HfO₂/SiO₂ on Si(001), whose elements were then changed. r²SCAN made and undid 12 defects in it, to let it settle, and relaxed its atoms and its period. A real interface has many local structures, and this is only one model.", "method": "Plane-wave PAW DFT in our DFT code, with waves that fade out about a cutoff of 510 eV and end at 561, the one k-point (¼, ¼, ¼) and 0.01 eV of Gaussian smearing. The meta-GGA r²SCAN and the screened hybrid HSE06 each relaxed all the atoms, at a fixed lattice. The learned potential PET-MAD, which knows no charge, relaxed 70 starts near this site and proposed 28 forms. Rough neutral single points, and then the relaxed states' orbitals, suggested which charges could be stable with the Fermi level between about -1.6 and 2.7 eV on HSE06's scale below. No charge past ±4 was tried, nor past ±2 in a cell that differs from the clean one only by an O atom or an added H. r²SCAN relaxed the likeliest forms, and some that were built by rule, with the charge +1, 0 or −1. In each charge that it held, it also relaxed any new form among the lowest two that another learned potential found from those forms and 32 or more distortions. That search had two rounds, whose starts and forms are counted together, repeats included. The second had more and other distortions, and handed up to twice as many forms to r²SCAN. HSE06 relaxed the lowest of them and further starts, with the charge +1, 0 or −1. Each charge's lowest state was then solved again, in every functional, with a free spin and a search for lower electronic states. A charge counts only if it stays at the defect. Its periodic images are removed by this study's own solution of Komsa and Pasquarello's model, with a Gaussian charge and a fitted dipole between layers of calculated permittivity, lined up at the far atoms. As a check, HSE06 relaxed each state again in a cell of twice the area, without that search. A layer's band edges are calculated apart, in the same functional on a k-mesh, and lined up by the potential at its inner atoms. They are the bulk material's, and lack a thin layer's confinement, though a monolayer's are those of the lone sheet. A crystal's have r²SCAN's shift from spin–orbit coupling, which nothing else has, and a glass's lie in the tails of its bands. No energy has vibrations or temperature.", "known_errors": "Against 10 measured levels of dangling bonds at Si and SiC under SiO₂, HSE06 was 0.58 eV off on average (28% of the gap). That failed our check, as it did no better between like cases than predicting no change. On Si its +1/0 levels were on average 0.31 eV too low (28%), and its 0/−1 levels 0.13 eV too high (12%). On SiC those of a C adatom over a second-layer C, which may not be the measured centre, were 2.01 eV too high (62%). Against 46 measured levels of main-group defects in bulk crystals, placed in the middle of such stacks' channels, HSE06 gave a value for 43, and was 0.13 eV off on average (7% of the gap). That missed our marks, but beat predicting no change between like cases. Against 24 measured levels of transition metals placed likewise, HSE06 was 0.18 eV off on average (13% of the gap). That passed our check. Against 9 measured levels in insulators, which are less surely assigned, HSE06 gave a value for 7, and was 0.54 eV off on average (8% of the insulator's calculated gap), mostly too low. That missed our marks, but beat predicting no change between like cases. Against 36 measured valence offsets at insulators, HSE06 was 0.73 eV off on average (36% of their size), mostly too low. That missed our marks, but beat predicting no change between like cases. HSE06's isotropic hyperfine couplings were a median of 22% from 9 measured ones. That missed our marks, but beat predicting no change between like cases. This stack's HSE06 barrier for holes from Si into amorphous SiO₂, as a mean over its interfaces, is 0.61 eV (14%) under the median of 4 laboratories' measurements. This stack's HSE06 barrier for electrons from the valence edge of Si into amorphous SiO₂, as a mean over its interfaces, is 0.63 eV (15%) under the median of 2 laboratories' measurements. A 4×4 k-mesh moved r²SCAN's formation energies of seven defects by up to 0.03 eV (about 1%) in a stack on Si that is 12 Å wide, and a Si vacancy's by 0.18 eV (about 5%) in one of 11 Å. The search for forms had one round unless the method says two, and it can miss a lower one, above all in a glass. After one round, a harder search put some charge over 0.1 eV lower in r²SCAN in 18 of 70 random defects, by 0.55 eV on average (19% of those formation energies) and up to 1.3. After two, a third round did so in 8 of 50 others, by 0.47 eV on average (23% of those formation energies) and up to 1.0. A state with fewer than two unpaired electrons had our DFT code's light search for lower electronic states, and its standard one lowered none of 180 such states. In 139 defects, VASP's r²SCAN levels on the same structures differed by 0.02 eV on average (0.8% of the first layer's HSE06 gap).", "notes": ["In HSE06 these atoms have left their sites in the clean stack, by up to 1.5 Å: in charge +1, O215. The energies and levels of such a charge include that rearrangement.", "In charge 0 the atoms ended in different forms in HSE06 and r²SCAN, so part of their difference is one of structure.", "In HSE06's charge 0 the H is no atom or hydride, but still a proton on an anion, and each electron beyond charge +1 lies on the stack's own atoms beside it.", "The defect may have further levels in its own layer's wider gap, since a charge whose orbital lies in the bands of Si can't be kept on it here.", "In charge −1 it lies 1.5 Å into the amorphous ZrO₂ from interface 2, the first interface of SiO₂ with ZrO₂.", "At a level outside the gap of Si, one of the two charges would in time give its carrier to those bands. It stays at the defect here, since this thin cell's gap is wider or its own atoms hold it."], "conventions": "Edges, levels and orbitals count from each functional's own valence edge of Si, where that layer comes nearest to the defect. A formation energy has the Fermi level there, and exchanges atoms with H₂ molecules. Atoms keep their numbers in the clean stack. The near atoms' places count from the defect's centre, with z across the layers. Each is at its periodic image nearest that, so a bond may cross the cell's edge. An IAO charge is an atom's charge in our DFT code's intrinsic atomic orbitals. A distortion includes any shift of whole layers against each other, which so small a cell can exaggerate.", "band_edges_eV": {"HSE06": {"Si": {"valence": 0.0, "conduction": 1.13}, "amorphous SiO₂": {"valence": -3.47, "conduction": 4.0}, "amorphous ZrO₂": {"valence": -3.1, "conduction": 1.97}}, "HISS": {"Si": {"valence": 0.0, "conduction": 1.41}, "amorphous SiO₂": {"valence": -3.98, "conduction": 4.56}, "amorphous ZrO₂": {"valence": -3.52, "conduction": 2.33}}, "TASK": {"Si": {"valence": 0.0, "conduction": 1.0}, "amorphous SiO₂": {"valence": -3.22, "conduction": 5.28}, "amorphous ZrO₂": {"valence": -2.84, "conduction": 1.83}}, "r²SCAN": {"Si": {"valence": 0.0, "conduction": 0.76}, "amorphous SiO₂": {"valence": -2.87, "conduction": 3.49}, "amorphous ZrO₂": {"valence": -2.64, "conduction": 1.36}}, "G₀W₀ from HSE06, in the bulk crystal, on HSE06's scale, with no like correction to the defect's levels": {"known_error": "G₀W₀'s edges aren't shown to be better than the hybrids'. It has no vertex terms or vibrations, its gap of Si is 1.41 eV, or 26% over the 1.12 measured at room temperature, and a start from r²SCAN made seven crystals' gaps 6 to 15% narrower.", "Si": {"valence": -0.55, "conduction": 0.86}}}, "lowest held charges as the Fermi level rises through the gap of Si": {"HSE06": ["+1", "−1"], "HISS": ["+1", "−1"], "TASK": ["+1", "−1"], "r²SCAN": ["+1", "−1"]}, "charge_transition_levels": [{"charges": "+1/0", "against Si": {"over the conduction edge": ["HSE06", "HISS", "TASK", "r²SCAN"]}, "in_HSE06": {"both_charges_can_be_the_lowest": false, "mass_weighted_distortion_angstrom_root_u": 11.8, "note": "The two charges differ in their bonds, so the distortion and any relaxation energy include that rebonding, which may have a barrier.", "from the edges of Si, eV": {"under_conduction": -0.58}, "from the edges of amorphous SiO₂, eV": {"over_valence": 5.17, "under_conduction": 2.3}, "from the edges of amorphous ZrO₂, eV": {"over_valence": 4.8}, "eV in a cell of twice the area": 1.74}}, {"charges": "+1/−1", "eV": {"HSE06": 0.66, "HISS": 0.85, "TASK": 0.11, "r²SCAN": 0.29}, "against Si": {"in the gap": ["HSE06", "HISS", "TASK", "r²SCAN"]}, "in_HSE06": {"both_charges_can_be_the_lowest": true, "mass_weighted_distortion_angstrom_root_u": 13.6, "note": "The two charges differ in their bonds, so the distortion and any relaxation energy include that rebonding, which may have a barrier.", "from the edges of Si, eV": {"over_valence": 0.66, "under_conduction": 0.46}, "from the edges of amorphous SiO₂, eV": {"over_valence": 4.13, "under_conduction": 3.34}, "from the edges of amorphous ZrO₂, eV": {"over_valence": 3.76, "under_conduction": 1.3}, "eV in a cell of twice the area": 0.69}}, {"charges": "0/−1", "against Si": {"under the valence edge": ["HSE06", "HISS", "TASK", "r²SCAN"]}, "in_HSE06": {"both_charges_can_be_the_lowest": false, "mass_weighted_distortion_angstrom_root_u": 9.7, "note": "The two charges differ in their bonds, so the distortion and any relaxation energy include that rebonding, which may have a barrier.", "from the edges of Si, eV": {"under_conduction": 1.5}, "from the edges of amorphous SiO₂, eV": {"over_valence": 3.09, "under_conduction": 4.38}, "from the edges of amorphous ZrO₂, eV": {"over_valence": 2.72, "under_conduction": 2.34}, "eV in a cell of twice the area": -0.36}}], "charge_states": [{"charge": "+1", "formation_energy_eV": {"HSE06": -0.5, "HISS": -0.77, "r²SCAN": 0.0}, "in_HSE06": {"net_spin_moment_mu_B": 0, "atoms": [{"atom": "H290", "bonds_angstrom": {"O215": 0.974}, "iao_charge": 0.39}, {"atom": "Zr136", "bonds_angstrom": {"O226": 1.981, "O124": 1.987, "O167": 2.028, "O288": 2.074, "O238": 2.148}, "iao_charge": 1.6, "iao_charge_in_the_clean_stack": 1.61}, {"atom": "O165", "bonds_angstrom": {"Zr148": 2.026, "Zr168": 2.185, "Zr274": 2.286}, "bond_angles_degrees": [106.0, 109.0, 113.0], "iao_charge": -0.82, "iao_charge_in_the_clean_stack": -0.82}, {"atom": "O215", "bonds_angstrom": {"H290": 0.974, "Zr182": 2.028, "Zr144": 2.108}, "bond_angles_degrees": [100.5, 116.5, 118.7], "iao_charge": -0.72, "iao_charge_in_the_clean_stack": -0.77}, {"atom": "Zr239", "bonds_angstrom": {"O231": 1.975, "O241": 1.983, "O273": 2.075, "O256": 2.078, "O132": 2.174, "O121": 2.496}, "iao_charge": 1.66, "iao_charge_in_the_clean_stack": 1.67}, {"atom": "Zr274", "bonds_angstrom": {"O151": 2.012, "O196": 2.029, "O263": 2.064, "O279": 2.109, "O165": 2.286, "O273": 2.304}, "iao_charge": 1.62, "iao_charge_in_the_clean_stack": 1.59}, {"atom": "O286", "bonds_angstrom": {"Zr140": 1.979, "Zr208": 2.074, "Zr182": 2.115}, "bond_angles_degrees": [102.6, 107.1, 139.3], "iao_charge": -0.72, "iao_charge_in_the_clean_stack": -0.77}, {"atom": "O273", "bonds_angstrom": {"Zr239": 2.075, "Zr182": 2.24, "Zr274": 2.304, "Zr208": 2.773}, "bond_angles_degrees": [80.7, 89.2, 98.1, 121.4, 124.1, 133.0], "iao_charge": -0.85, "iao_charge_in_the_clean_stack": -0.83}], "new_bonds_angstrom": {"O121–Zr239": 2.5, "Zr144–O215": 2.11, "O165–Zr274": 2.29, "Zr182–O273": 2.24, "O215–H290": 0.97}, "broken_bonds_angstrom": {"Zr136–O165": 2.97, "O215–Zr239": 3.81, "O215–Zr274": 2.97, "Zr239–O286": 3.24, "O273–Zr283": 3.83}, "largest_move_of_a_host_atom_angstrom": {"within 5 Å": 1.54, "beyond": 0.6}, "included_correction_for_periodic_images_eV": -0.18, "near_atoms_angstrom": {"H290": [0.92, 0.9], "O215": [0.94, 0.45, 1.14], "O127": [0.15, 1.83, -0.91], "O132": [-2.21, 0.74, -0.17], "O273": [-0.8, -1.31, 1.76], "O164": [1.9, -1.18, -0.7], "Zr182": [1.36, -1.53, 1.21], "Si271": [-1.26, 2.02, -0.15], "Zr239": [-2.29, -1.38, 0.32], "O225": [-1.27, 2.26, 1.49], "O286": [0.44, -3.12, 0.17], "O241": [-2.18, -1.6], "O130": [1.38, 2.81, 1.53], "Si282": [1.28, 2.83, -1.59], "Zr144": [2.33, 2.55], "O263": [1.39, -0.76, 3.3], "O190": [2.7, 2.18, -1.23], "Si138": [2.48, -1.82, -2.05], "Zr274": [-0.52, -0.06, 3.68], "O231": [-3.57, -0.46, 1.52], "O196": [0.46, 1.72, 3.57], "O256": [-2.54, -3.28, 1.11], "O151": [-2.41, 0.63, 3.62], "Zr208": [-4.08, 1.67], "Zr140": [0.88, -4.49, -1.18], "O121": [-4.67, -2.04, -0.02], "O279": [-0.49, 4.89], "O238": [-1.38, 3.75, 4.23], "O165": [-0.14, 0.79, 5.77], "Zr168": [1.33, 2.39, 5.51], "O167": [-2.87, 1.35, 6.04], "Zr148": [0.51, -0.69, 6.98], "Zr136": [-1.91, 3.13, 6.21], "O288": [0.01, 3.81, 6.59], "O124": [-3.27, 4.51, 5.79], "O226": [2.62, 8.1]}}, "change of HSE06's formation energy in a cell of twice the area, eV": -0.04, "higher_forms_without_the_electronic_search": {"r²SCAN": [{"eV_higher": 0.22, "net_spin_moment_mu_B": 0, "new_bonds_angstrom": {"O121–Zr239": 2.38, "O165–Zr274": 2.28, "O215–H290": 0.97}, "broken_bonds_angstrom": {"Zr136–O165": 2.86, "Zr174–O263": 3.52, "O215–Zr274": 3.68, "Zr239–O286": 3.59}}, {"eV_higher": 0.54, "net_spin_moment_mu_B": 0, "new_bonds_angstrom": {"O130–H290": 0.99}}, {"eV_higher": 0.58, "net_spin_moment_mu_B": 0, "new_bonds_angstrom": {"O121–Zr239": 2.36, "O130–H290": 0.98, "Zr144–O215": 2.13, "Zr182–O273": 2.31}, "broken_bonds_angstrom": {"Zr126–O207": 3.14, "O215–Zr239": 3.83, "Zr239–O286": 3.34, "O273–Zr283": 3.78}}, {"eV_higher": 0.95, "net_spin_moment_mu_B": 0, "new_bonds_angstrom": {"O165–Zr274": 2.26, "O225–H290": 1.05}, "broken_bonds_angstrom": {"Zr136–O165": 2.94}}]}}, {"charge": "0", "in_HSE06": {"net_spin_moment_mu_B": 1, "atoms": [{"atom": "H290", "bonds_angstrom": {"O215": 0.975}, "iao_charge": 0.39}, {"atom": "Zr144", "bonds_angstrom": {"O229": 2.071, "O130": 2.106, "O195": 2.144, "O158": 2.168, "O196": 2.182, "O263": 2.257}, "iao_charge": 1.47, "iao_charge_in_the_clean_stack": 1.61}, {"atom": "Zr182", "bonds_angstrom": {"O164": 2.019, "O195": 2.133, "O215": 2.143, "O286": 2.175, "O125": 2.18, "O263": 2.186}, "iao_charge": 1.47, "iao_charge_in_the_clean_stack": 1.6}, {"atom": "Zr136", "bonds_angstrom": {"O226": 1.987, "O124": 2.0, "O167": 2.026, "O288": 2.071, "O238": 2.129}, "iao_charge": 1.6, "iao_charge_in_the_clean_stack": 1.61}, {"atom": "O165", "bonds_angstrom": {"Zr148": 2.084, "Zr168": 2.186, "Zr274": 2.196}, "bond_angles_degrees": [104.2, 108.0, 115.1], "iao_charge": -0.83, "iao_charge_in_the_clean_stack": -0.82}, {"atom": "O215", "bonds_angstrom": {"H290": 0.975, "Zr239": 2.103, "Zr182": 2.143}, "bond_angles_degrees": [99.4, 113.3, 131.8], "iao_charge": -0.75, "iao_charge_in_the_clean_stack": -0.77}, {"atom": "Zr274", "bonds_angstrom": {"O151": 2.04, "O263": 2.07, "O196": 2.081, "O273": 2.107, "O279": 2.134, "O165": 2.196}, "iao_charge": 1.57, "iao_charge_in_the_clean_stack": 1.59}, {"atom": "Zr239", "bonds_angstrom": {"O241": 1.969, "O231": 1.977, "O256": 2.065, "O215": 2.103, "O132": 2.243, "O121": 2.56, "O273": 2.816}, "iao_charge": 1.68, "iao_charge_in_the_clean_stack": 1.67}], "new_bonds_angstrom": {"O121–Zr239": 2.56, "O165–Zr274": 2.2, "O215–H290": 0.97}, "broken_bonds_angstrom": {"Zr136–O165": 2.93, "O215–Zr274": 3.29, "Zr239–O286": 3.21}, "largest_move_of_a_host_atom_angstrom": {"within 5 Å": 0.57, "beyond": 0.54}, "hirshfeld_spins": {"Zr144": 0.37, "Zr182": 0.36}, "hyperfine_couplings_MHz": [{"atom": "Zr144", "isotope": "Zr-91", "isotropic": -93.5, "principal_values": [-119.2, -83.7, -77.7]}, {"atom": "Zr182", "isotope": "Zr-91", "isotropic": -41.3, "principal_values": [-64.7, -34.1, -25.0]}, {"atom": "O263", "isotope": "O-17", "isotropic": -9.2, "principal_values": [-17.4, -5.3, -4.8]}, {"atom": "O229", "isotope": "O-17", "isotropic": -11.3, "principal_values": [-15.1, -9.5, -9.3]}], "localised_orbitals": [{"eV": 0.37, "spin": "up", "filling": 1.0, "share_on_the_near_atoms": 0.8, "largest_shares": {"Zr144": 0.3, "Zr182": 0.29, "O263": 0.06, "O195": 0.06}}], "included_correction_for_periodic_images_eV": 0.0, "near_atoms_angstrom": {"H290": [0.0, 0.0, 0.0], "O215": [-0.33, -0.59, 0.7], "O127": [0.04, -0.92], "O164": [2.0, -1.15, -0.67], "Si271": [-1.38, 2.0, -0.21], "Zr182": [1.51, -1.54, 1.25], "O132": [-2.43, 0.8, -0.25], "Zr239": [-2.24, -1.37, 0.3], "O225": [-1.34, 2.21, 1.44], "O286": [0.44, -3.14, 0.23], "O130": [1.27, 2.61, 1.46], "O241": [-2.23, -1.83, -1.61], "Si282": [2.72, -1.52], "O263": [-0.76, 3.27], "O190": [2.64, 2.1, -1.18], "Zr144": [2.26, 1.13, 2.59], "Si138": [2.49, -1.85, -2.04], "O273": [-1.4, -1.81, 2.95], "O195": [3.32, -0.57, 1.83], "O231": [-3.53, -0.51, 1.53], "O196": [0.39, 1.66, 3.58], "Zr274": [-0.61, -0.13, 3.94], "O125": [-3.17, 2.61], "O256": [-2.48, -3.29], "O151": [-2.46, 0.7, 3.67], "O158": [3.68, 2.41, 1.56], "O121": [-4.68, -2.07, -0.04], "O229": [2.74, 1.21, 4.6], "O279": [-1.8, 5.25], "O238": [-1.43, 3.65, 4.21], "O165": [-0.15, 0.8, 5.88], "Zr168": [1.33, 2.38, 5.53], "O167": [-2.87, 1.33, 6.09], "Zr148": [0.52, -0.78, 7.06], "Zr136": [-1.91, 3.12, 6.22], "O288": [0.0, 3.82, 6.58], "O124": [-3.31, 4.47, 5.76], "O226": [-2.23, 2.65, 8.12]}}, "change of HSE06's formation energy in a cell of twice the area, eV": 0.0, "higher_forms_without_the_electronic_search": {"r²SCAN": [{"eV_higher": 0.17, "net_spin_moment_mu_B": 1, "new_bonds_angstrom": {"O130–H290": 0.98, "O165–Zr274": 2.43}}]}}, {"charge": "−1", "formation_energy_eV": {"HSE06": 0.82, "HISS": 0.94, "r²SCAN": 0.59}, "in_HSE06": {"net_spin_moment_mu_B": 0, "atoms": [{"atom": "H290", "bonds_angstrom": {"Zr182": 1.905, "Zr144": 1.909}, "bond_angles_degrees": [109.9], "iao_charge": -0.21}, {"atom": "O173", "bonds_angstrom": {"Si135": 1.608, "Zr140": 1.981}, "bond_angles_degrees": [150.7], "iao_charge": -0.86, "iao_charge_in_the_clean_stack": -0.86}, {"atom": "Zr208", "bonds_angstrom": {"O125": 2.088, "O128": 2.117, "O286": 2.137, "O256": 2.163, "O277": 2.177, "O273": 2.191, "O200": 2.322}, "iao_charge": 1.6, "iao_charge_in_the_clean_stack": 1.58}, {"atom": "Zr239", "bonds_angstrom": {"O231": 1.984, "O241": 1.985, "O215": 2.03, "O256": 2.096, "O132": 2.193, "O121": 2.762}, "iao_charge": 1.67, "iao_charge_in_the_clean_stack": 1.67}, {"atom": "O273", "bonds_angstrom": {"Zr283": 1.988, "Zr274": 2.153, "Zr208": 2.191}, "bond_angles_degrees": [105.0, 105.9, 134.4], "iao_charge": -0.78, "iao_charge_in_the_clean_stack": -0.83}], "new_bonds_angstrom": {"O121–Zr239": 2.76, "Zr144–H290": 1.91, "Zr182–H290": 1.91}, "broken_bonds_angstrom": {"O173–Zr208": 2.92, "Zr239–O273": 2.94}, "largest_move_of_a_host_atom_angstrom": {"within 5 Å": 0.33, "beyond": 0.31}, "localised_orbitals": [{"eV": -2.49, "spin": "both", "filling": 1.0, "share_on_the_near_atoms": 0.78, "largest_shares": {"H290": 0.35, "O215": 0.14, "O195": 0.07}}], "included_correction_for_periodic_images_eV": -0.13, "near_atoms_angstrom": {"O215": [-0.51, -0.71, 1.28], "H290": [1.36, 0.45, 1.11], "O127": [0.12, 1.74, -0.93], "Si271": [-1.28, 1.95, -0.18], "Zr182": [1.44, -1.46, 1.14], "O164": [1.92, -0.77], "O132": [-2.33, 0.74], "Zr239": [-2.14, -1.38, 0.25], "O225": [-1.29, 2.16, 1.48], "O286": [-3.09, 0.24], "O241": [-2.18, -1.83, -1.68], "O130": [1.32, 2.7, 1.51], "Si282": [1.23, 2.76, -1.54], "Zr274": [-0.63, -0.29, 3.39], "O263": [1.39, -0.76, 3.25], "O190": [2.68, 2.1, -1.29], "Zr144": [2.32, 1.16, 2.6], "Si138": [2.43, -1.9, -2.11], "O231": [-3.5, -0.57, 1.44], "O273": [-1.43, -2.24, 2.98], "O125": [1.09, -3.12, 2.58], "O256": [-2.49, -3.33, 0.94], "Zr208": [-0.68, -4.01, 1.91], "Zr140": [0.81, -4.49, -1.06], "O121": [-4.78, -2.11, -0.06], "Si135": [-2.1, 4.8, -0.03], "O173": [-1.05, -5.11, -0.76], "O200": [-1.74, 4.84, 1.63], "O277": [0.75, 5.25, 1.71], "Zr283": [-2.1, -2.91, 4.73], "O128": [-1.43, -4.63, 3.79]}}, "change of HSE06's formation energy in a cell of twice the area, eV": 0.02, "higher_forms_without_the_electronic_search": {"HSE06": [{"eV_higher": 0.11, "net_spin_moment_mu_B": 0, "new_bonds_angstrom": {"Zr144–H290": 1.93, "Zr182–H290": 1.99}, "broken_bonds_angstrom": {"Zr144–O195": 3.34, "O173–Zr208": 2.89}}], "r²SCAN": [{"eV_higher": 0.06, "net_spin_moment_mu_B": 0, "new_bonds_angstrom": {"Zr144–H290": 1.93, "Zr182–H290": 2.0}, "broken_bonds_angstrom": {"Zr144–O195": 3.41}}, {"eV_higher": 0.57, "net_spin_moment_mu_B": 0, "new_bonds_angstrom": {"Zr239–H290": 1.93, "Zr285–H290": 1.89}}, {"eV_higher": 1.23, "net_spin_moment_mu_B": 0, "new_bonds_angstrom": {"Zr239–H290": 1.84}, "broken_bonds_angstrom": {"Zr239–O273": 2.86}}, {"eV_higher": 1.33, "net_spin_moment_mu_B": 0, "new_bonds_angstrom": {"O225–Zr274": 2.49, "Zr255–H290": 1.99, "Si271–H290": 1.62}}, {"eV_higher": 1.82, "net_spin_moment_mu_B": 0, "new_bonds_angstrom": {"O165–Zr274": 2.25, "O215–H290": 0.97}, "broken_bonds_angstrom": {"Zr136–O165": 2.9}}, {"eV_higher": 2.04, "net_spin_moment_mu_B": 0, "new_bonds_angstrom": {"O190–Zr230": 2.46, "Zr230–H290": 2.12, "Si282–H290": 1.57}}]}}], "agreement_of_the_functionals": {"formation_energies_of_one_sign": "3 of 3"}, "run_times": ["r²SCAN relaxation in our DFT code, 32 runs (289 to 290 atoms): 106 to 1,611 s each on 16 vCPUs (AMD EPYC, AMD EPYC 9755, Intel Xeon, Intel Xeon 6975P-C, Intel Xeon Platinum 8259CL, Intel Xeon Platinum 8488C).", "search of the defect's forms with the learned potential PET-MAD, 2 runs (290 atoms): 442 to 571 s each on 16 vCPUs (AMD EPYC).", "r²SCAN single point with a search for lower states in our DFT code, 4 runs (289 to 290 atoms): 267 to 589 s each on 16 vCPUs (AMD EPYC, Intel Xeon).", "r²SCAN rough single points on the proposed forms in our DFT code, 8 runs (290 atoms): 91 to 246 s each on 16 vCPUs (AMD EPYC, Intel Xeon).", "relaxations with a learned potential, and not DFT, 6 runs (290 atoms): 10 to 23 s each on one shared H100.", "HSE06 relaxation in our DFT code, 4 runs (289 to 290 atoms): 464 to 1,138 s each on 32 vCPUs (AMD EPYC).", "HSE06 single point with a search for lower states in our DFT code, 5 runs (289 to 290 atoms): 1,065 to 11,352 s each on 32 vCPUs (AMD EPYC, Intel Xeon).", "HSE06 relaxation in our DFT code, 6 runs (290 to 579 atoms): 26 to 139 s each on one H100.", "HISS single point with a search for lower states in our DFT code, 4 runs (289 to 290 atoms): 1,199 to 3,505 s each on 32 vCPUs (AMD EPYC, Intel Xeon).", "TASK single point with a search for lower states in our DFT code, 4 runs (289 to 290 atoms): 371 to 675 s each on 16 vCPUs (AMD EPYC, Intel Xeon, Intel Xeon 6975P-C)."]}